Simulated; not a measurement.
{"formula": "Ni2RhAu", "space_group": "P4/mmm", "property": "relaxed structure and formation energy", "method": {"name": "r²SCAN", "program": "our DFT code", "known_error": "On magnetic metals in our tests, it missed measured formation enthalpies by 0.08 eV per atom and volumes by 2% on average. Its competing phases and elements may have used any of our builds. Put on one zero, their energies agreed within 0.13 meV per atom in nine of ten, but about one magnetic run in fifty ended in another state."}, "notes": ["A learned potential took the relaxation's first steps, and DFT finished it. No distortion of lower symmetry was looked for, except any that an order of spins or orbitals brings, so the crystal may be unstable against one.", "The values with spin–orbit coupling rest on a further run, with no atom moved and the spins started along c. All the others leave it out. In our tests on six compounds, our DFT code and VASP differed by 0.01 eV per atom on average in the coupling's effect on the formation energy.", "The hull is built from a list of measured and predicted phases of these elements, in the same method. Most of those were relaxed by a learned potential and then loosely by DFT, which in a few left the potential's cell as it was.", "In our tests the cohesive energies of 22 transition metals missed by 0.4 eV per atom on average, and a compound carries its elements' errors in proportion.", "The states at the Fermi level are averaged over about 0.1 eV.", "The formation energy is relative to ferromagnetic fcc Ni, fcc Rh and fcc Au.", "Our list of phases has no other structure of this formula, so none was compared.", "The magnetic orders were compared without spin–orbit coupling, which is strong on Rh, and can change which is lowest.", "r²SCAN can give a metal moments that are too large, or that the real one lacks, and can choose the wrong order."], "caution": "Some of these results are doubtful; see the notes after them.", "structure": {"cell": {"a": 2.711, "c": 7.216}, "sites": [["Ni", "2g", 0, 0, 0.2349], ["Rh", "1c", 0.5, 0.5, 0], ["Au", "1d", 0.5, 0.5, 0.5]], "relaxed_in": "r²SCAN", "before_relaxation": {"source": "a calculated one from the Alexandria database", "space_group": "P4/mmm", "cell": {"a": 2.738, "c": 7.315}, "sites": [["Ni", "2g", 0, 0, 0.2346], ["Rh", "1c", 0.5, 0.5, 0], ["Au", "1d", 0.5, 0.5, 0.5]]}}, "values": {"formation_energy_eV_per_atom": 0.073, "energy_above_hull_meV_per_atom": 74, "cohesive_energy_eV_per_atom": 4.47, "band_gap_eV": 0.0, "states_at_fermi_level_per_eV_per_atom": 0.78, "unenhanced_sommerfeld_coefficient_mJ_per_K2_per_mol_of_atoms": 1.85, "density_g_per_cm3": 13.07, "volume_Å3_per_atom": 13.25, "magnetic_order": "ferromagnetic", "kind_of_order_is_decided_in_this_method": false, "net_moment_μB_per_formula_unit": 2.56, "formation_energy_with_spin_orbit_eV_per_atom": 0.061, "band_gap_with_spin_orbit_eV": 0.0, "states_at_fermi_level_with_spin_orbit_per_eV_per_atom": 0.8, "dimensions_of_bonding": 3, "is_polar": false, "nearest_neighbours_Å": {"Ni–Rh": 2.56, "Ni–Au": 2.71}, "neighbours": {"Ni": "4 Rh at 2.56 Å, 4 Au at 2.71 Å and 4 Ni at 2.71 Å [cuboctahedron]", "Rh": "8 Ni at 2.56 Å and 4 Rh at 2.71 Å [cuboctahedron]", "Au": "8 Ni at 2.71 Å and 4 Au at 2.71 Å [cuboctahedron]"}, "shortest_distances_of_other_pairs_Å": {"Rh–Au": 3.61}, "lowest_mixture_of_other_formulas": [{"formula": "Ni4Rh", "space_group": "I4/m", "share_of_atoms": 0.625, "formation_energy_eV_per_atom": -0.002, "structure_is_from": "Alexandria"}, {"formula": "Au", "share_of_atoms": 0.25}, {"formula": "Rh", "share_of_atoms": 0.125}], "energy_above_that_mixture_meV_per_atom": 74}, "notes_on_the_results": {"notes": ["The magnetic order is undecided, since the lowest states are too close to rank with confidence."]}, "run_times": {"relaxation_and_ground_state": ["The learned potential PET-OMat, first guess at the structure, which DFT may not use (4 atoms): 9 s on 4 vCPUs (AMD EPYC).", "Our DFT code, r²SCAN single point, 17 runs: from 6 s (4 atoms, 196 k-points, spin-polarised) to 42 s (8 atoms, 400 k-points, spin-polarised, light settings) on 4 vCPUs (AMD EPYC), summing to 3.6 min.", "Our DFT code, r²SCAN single point, 3 runs (spin-polarised): from 14 s (8 atoms, 400 k-points, light settings) to 19 s (16 atoms, 192 k-points, light settings) on 16 vCPUs (AMD EPYC), summing to 47 s.", "Our DFT code, r²SCAN relaxation (4 atoms, 726 k-points, spin-polarised, 4 steps): 16 s on 4 vCPUs (AMD EPYC).", "Our DFT code, r²SCAN relaxation, 4 runs (spin-polarised): from 19 s (4 atoms, 3,888 k-points, 4 steps) to 43 s (8 atoms, 780 k-points, 6 steps) on 16 vCPUs (AMD EPYC), summing to 2.1 min.", "Our DFT code, r²SCAN single point (8 atoms, 294 k-points, spin-polarised, light settings): 50 s on 4 vCPUs (AMD EPYC).", "Our DFT code, r²SCAN single point with band energies (4 atoms, 3,888 k-points, bands at 355 k-points, spin-polarised): 11 s on 16 vCPUs (AMD EPYC).", "Our DFT code, r²SCAN single point with density of states (4 atoms, 3,200 k-points, spin-polarised): 15 s on 16 vCPUs (AMD EPYC).", "Our DFT code, r²SCAN+SOC single point with density of states (4 atoms, 3,200 k-points): 32 s on 16 vCPUs (AMD EPYC).", "Together these used 81 vCPU-minutes."]}}